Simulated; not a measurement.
{"formula": "LuNbO4", "space_group": "I4_1/a", "property": "spin–orbit splittings at the band edges", "method": {"name": "r²SCAN with spin–orbit coupling", "program": "dft", "known_error": "In our tests on 11 semiconductors with no atom heavier than tellurium, r²SCAN's split-off energies were typically 5% under the measured ones (in Carrier and Wei, arXiv:cond-mat/0403409), while its gaps are usually too narrow, and its spin splittings have had only one test against measurement (Sakano et al., arXiv:1205.3005)."}, "notes": ["The bands, and so the gap, were made self-consistent with spin–orbit coupling, with no atom moved.", "The crystal has an inversion, which with time reversal keeps every level twofold, so no band's spins are split.", "r²SCAN puts lutetium's filled 4f level too high, so it may form the valence top here or mix into it, where a real crystal's doesn't.", "Coordinates of k are in the reciprocal axes of the conventional cell.", "The remaining notes are on the crystal's structure and ground state.", "In a wide-gap oxide of Ti, V, Nb, Ta, Mo or W, the gap in r²SCAN is typically 0 to 15% below the measured edge of absorption, by our tests."], "values": {"r²SCAN_gap_without_the_coupling_eV": 4.22, "r²SCAN_gap_with_the_coupling_eV": 4.19, "valence_top_at": "zone-boundary point k = (0, 0, 1)", "conduction_bottom_at": "Γ", "valence_spin_splitting_meV": 0, "valence_spin_splitting_coefficient_α_eV_Å": 0, "conduction_spin_splitting_meV": 0, "conduction_spin_splitting_coefficient_α_eV_Å": 0}, "structure": {"origin_choice": 2, "cell": {"a": 5.134, "c": 10.816}, "sites": [["Lu", "4a", 0, 0.25, 0.125], ["Nb", "4b", 0, 0.25, 0.625], ["O", "16f", 0.1828, 0.0024, 0.2845]], "relaxed_in": "r²SCAN", "starting_structure": "a guess, made by putting other elements into another crystal's structure, and relaxing or resizing it with learned potentials"}, "ground_state": {"method": "r²SCAN", "program": "dft", "energy_above_hull_meV_per_atom": 0, "magnetic_order": "none"}, "notes_on_the_results": {"notes": ["Without the coupling, neither edge is a threefold level that lies clear of the other bands, so no split-off energy is given."]}, "run_times": {"this_property": ["r²SCAN+SOC single point with band energies (12 atoms, 75 k-points, with a search for the band edges over many further k-points): 11 s on 16 vCPUs (AMD EPYC)."]}}